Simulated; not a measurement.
{"formula": "C4O2SCl4", "space_group": "C2/c", "property": "relaxed structure and formation energy", "method": {"name": "r²SCAN+rVV10", "program": "dft", "known_error": "On crystals of molecules or chains in our tests, it missed measured formation enthalpies by 0.07 eV per atom and volumes by 3% on average. Its competing phases and elements may have used any of our builds. Put on one zero, their energies agreed within 0.13 meV per atom in nine of ten, but about one magnetic run in fifty ended in another state."}, "notes": ["The hull is built from a list of measured and predicted phases of these elements, in the same method. Most of those were relaxed by a learned potential and then loosely by DFT, which in a few left the potential's cell as it was.", "The cohesive energy is relative to free atoms, and not to free molecules.", "A label such as C1 counts that element's sites, in the structure's order.", "The formation energy is relative to graphite, O₂ molecules, orthorhombic S₈ and Cl₂ molecules.", "Our list of phases has no other structure of this formula, so none was compared.", "In a crystal of molecules, the gap in r²SCAN+rVV10 was typically 35 to 45% narrower than by G₀W₀ in our tests."], "structure": {"cell": {"a": 18.113, "b": 7.782, "c": 11.605, "beta": 92.98}, "sites": [["C", "8f", 0.0972, 0.2269, 0.0377], ["C", "8f", 0.099, 0.0545, 0.0401], ["C", "8f", 0.1417, 0.0239, 0.4487], ["C", "8f", 0.1693, 0.0901, 0.8755], ["O", "8f", 0.0865, 0.368, 0.8318], ["O", "8f", 0.2055, 0.4054, 0.9433], ["S", "8f", 0.1418, 0.3011, 0.9135], ["Cl", "8f", 0.0522, 0.3676, 0.1179], ["Cl", "8f", 0.0542, 0.0698, 0.6338], ["Cl", "8f", 0.1561, 0.2379, 0.4439], ["Cl", "8f", 0.2282, 0.0602, 0.7703]], "relaxed_in": "r²SCAN+rVV10", "before_relaxation": {"source": "a measured one from the Crystallography Open Database", "space_group": "C2/c", "cell": {"a": 18.204, "b": 7.855, "c": 11.751, "beta": 91.77}, "sites": [["C", "8f", 0.0956, 0.2307, 0.0358], ["C", "8f", 0.0982, 0.061, 0.0396], ["C", "8f", 0.1418, 0.0167, 0.4494], ["C", "8f", 0.1697, 0.0955, 0.8782], ["O", "8f", 0.0883, 0.3682, 0.8323], ["O", "8f", 0.2043, 0.4069, 0.9448], ["S", "8f", 0.1416, 0.3042, 0.9141], ["Cl", "8f", 0.0518, 0.3717, 0.1173], ["Cl", "8f", 0.0547, 0.0624, 0.6349], ["Cl", "8f", 0.1562, 0.2289, 0.4438], ["Cl", "8f", 0.2276, 0.0658, 0.7703]]}}, "values": {"formation_energy_eV_per_atom": -0.229, "energy_above_hull_meV_per_atom": 307, "cohesive_energy_eV_per_atom": 4.31, "band_gap_eV": 2.22, "gap_is_direct": false, "least_direct_gap_eV": 2.29, "density_g_per_cm3": 2.06, "volume_Å3_per_atom": 18.56, "magnetic_order": "none", "dimensions_of_bonding": 0, "is_polar": false, "nearest_neighbours_Å": {"C–C": 1.34, "O–S": 1.44, "C–Cl": 1.68}, "neighbours": {"C1 and C4": "1 C at 1.34 Å, 1 Cl at 1.68 Å and 1 S at 1.78 Å", "C2 and C3": "2 C at 1.34 to 1.48 Å (114° apart) and 1 Cl at 1.69 Å", "O1 and O2": "1 S at 1.44 Å", "S": "2 O at 1.44 Å (118° apart) and 2 C at 1.78 Å", "Cl1, Cl2, Cl3 and Cl4": "1 C at 1.68 to 1.69 Å"}, "lowest_mixture_of_other_formulas": [{"formula": "C2Cl6", "space_group": "Pnma", "share_of_atoms": 0.364, "formation_energy_eV_per_atom": -0.301, "structure_is_from": "the Materials Project"}, {"formula": "CO2", "space_group": "Pa-3", "share_of_atoms": 0.273, "formation_energy_eV_per_atom": -1.384, "structure_is_from": "the Materials Project"}, {"formula": "S2Cl2", "space_group": "Fdd2", "share_of_atoms": 0.182, "formation_energy_eV_per_atom": -0.269, "structure_is_from": "the Materials Project"}, {"formula": "C", "share_of_atoms": 0.182}], "energy_above_that_mixture_meV_per_atom": 307}, "measured": ["Measured at 150 K: a = 18.204 Å, b = 7.855 Å, c = 11.751 Å and β = 91.77° (Douglas et al., Acta Crystallographica C, 1993; COD 2001638). The relaxed volume is 2.7% smaller. In the measured cell, the relaxed fractional coordinates put every atom within 0.08 Å of its measured place.", "Measured: volume 19.09 Å³/atom (150 K, diffraction)."], "notes_on_the_results": {"notes": ["DFT reaches this structure both by itself and after a learned potential has taken the relaxation's first steps. No distortion of lower symmetry was looked for, except any that an order of spins or orbitals brings, so the crystal may be unstable against one.", "The strongest bonds, judged by their lengths, form separate C₄O₂SCl₄ groups, and the shortest contact between those is O–Cl at 2.92 Å.", "No moments survive from a start with parallel spins.", "The band gap is indirect, from the zone-boundary point k = (0.5, 0.5, 0) to Γ. The least direct gap lies at the zone-boundary point k = (0.5, 0.5, 0). Here k is in the reciprocal axes of the conventional cell."]}, "run_times": {"relaxation_and_ground_state": ["The learned potential PET-MAD, first guess at the structure, which DFT may not use (44 atoms): 15 s on 4 vCPUs (Intel Xeon).", "r²SCAN+rVV10 single point, 2 runs (44 atoms, spin-polarised): 26 s (12 k-points) and 26 s (18 k-points) on 16 vCPUs (Intel Xeon).", "r²SCAN+rVV10 relaxation, 5 runs (44 atoms): from 8 s (15 k-points, 2 steps) to 40 s (12 k-points, 10 steps) on 16 vCPUs, summing to 88 s.", "r²SCAN+rVV10 single point with band energies, 2 runs (44 atoms, 15 k-points): 19 s (bands at 50 k-points) and 33 s (bands at 36 k-points) on 16 vCPUs.", "Together these used 52 vCPU-minutes."]}}